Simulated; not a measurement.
{"formula": "Zr2Si", "space_group": "I4/mmm", "property": "Bader charges", "method": {"name": "r²SCAN, with Bader's analysis of the density", "program": "our DFT code", "known_error": "In our tests on over 100 crystals, our DFT code's and VASP's mean charges of an element differed by 0.01 e in the median, and by about 0.3 e at most, in perchlorates, where our DFT code's match a calculation with all the electrons."}, "notes": ["Sites are numbered by element in the order of the structure's list, and are given only where an element's atoms differ by 0.05 e or more.", "A Bader charge is not an oxidation state: in a salt it's usually smaller, and in an alloy it also counts how the atoms share the space.", "Our own script averages the atoms' charges, and gives any maximum of the density on a bond between two like atoms of a non-metal or metalloid to those atoms.", "Electrons between the atoms, as in an electride, count as an atom's unless the density has a maximum there."], "structure": {"cell": {"a": 3.911, "c": 15.296}, "sites": [["Zr", "4c", 0, 0.5, 0], ["Zr", "4e", 0, 0, 0.1803], ["Si", "4e", 0, 0, 0.3617]], "relaxed_in": "r²SCAN", "starting_structure": "a calculated one from the Alexandria database"}, "values": {"mean_charges_e": {"Zr": 0.99, "Si": -1.97}, "charges_of_unlike_sites_e": {"Zr1": 0.61, "Zr2": 1.36}, "mean_basin_volumes_Å3": {"Zr": 16.6, "Si": 25.2}}, "ground_state": {"method": "r²SCAN", "program": "our DFT code", "energy_above_hull_meV_per_atom": 99, "magnetic_order": "none"}, "notes_on_the_results": {"notes": ["The remaining notes are on the crystal's structure and ground state.", "The crystal lies 99 meV per atom above another structure of this formula, a measured one (COD 2310931) in space group I4/mcm."]}, "run_times": {"this_property": ["Our DFT code, r²SCAN single point with Bader charges (6 atoms, 800 k-points): 15 s on 4 vCPUs (AMD EPYC)."]}}